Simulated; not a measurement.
{"formula": "NiCoP2S6", "space_group": "C2", "property": "altermagnetism and spin splitting", "method": {"name": "r²SCAN+rVV10", "program": "dft", "known_error": "Its classing of a given order agreed with a second analysis for all 137 antiferromagnets in our tests, so it is as sure as the calculated order and structure."}, "notes": ["The remaining notes are on the crystal's structure and ground state.", "Without a U, the gap in r²SCAN+rVV10 of a compound with moments on an open d shell can be several times too narrow.", "r²SCAN+rVV10 can choose the wrong magnetic order, or give one to a crystal that really has none."], "values": {"is_altermagnet": false, "largest_spin_moment_within_a_sphere_μB": 2.44}, "structure": {"cell": {"a": 5.844, "b": 10.13, "c": 6.621, "beta": 107.02}, "sites": [["Ni", "2a", 0, 0, 0], ["Co", "2a", 0, 0.3334, 0], ["P", "4c", 0.0579, 0.6665, 0.1712], ["S", "4c", 0.2405, 0.164, 0.2414], ["S", "4c", 0.2544, 0.4977, 0.241], ["S", "4c", 0.253, 0.3378, 0.7584]], "relaxed_in": "r²SCAN+rVV10", "starting_structure": "a calculated one from the Alexandria database"}, "ground_state": {"method": "r²SCAN+rVV10", "program": "dft", "energy_above_hull_meV_per_atom": 26, "magnetic_order": "antiferromagnetic"}, "notes_on_the_results": {"notes": ["In the calculated order, spins are opposed in 1/3 of the Co–Ni pairs at 3.38 Å. The real crystal's pattern can be another.", "It isn't an altermagnet, since a translation takes one spin's atoms to the other's, which makes the two spins' bands the same at every k-point. None of the orders that were searched is one."]}}